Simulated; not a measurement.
{"formula": "SrPt2Au3", "space_group": "P6/mmm", "property": "orbital make-up of the electronic states", "method": {"name": "r²SCAN, with Löwdin's projections of the states", "program": "our DFT code", "known_error": "In our tests on 61 crystals, our DFT code and VASP agreed within 0.05 eV on a centre and 1 point on a share nine times in ten, but another choice of orbitals often changes a share by 10 to 60% of itself, and typically moves a centre by 0.1 eV, or by 0.3 for an early metal's d and 0.7 for a metal's p."}, "notes": ["Our DFT code projects the states on free atoms' orbitals, made orthogonal by Löwdin's method, and our own script averages over energy, so counts and shares are approximate.", "A shell's centre is the mean energy of the middle 80% of its filled states, over all its element's atoms, and its marks are the means around their 10% and 90% points. Its count includes its share of the bonds, so a formally empty shell has one too.", "Energies are from the Fermi level, and states are counted down to −12 eV. A shell may have gaps between its marks, so its centre is a mean and needn't be a level. Weight in a distant band can pull a mark far out, and the centre too.", "Densities of states are of both spins, and are converged to about 5%, except beside narrow peaks and in dips. Those at the Fermi level are averaged over about 0.1 eV, so beside a steep edge they take in its tail.", "The rest of the states lies in shells that aren't named, such as most elements' outer s, or in no orbital, as between the atoms. Most metals' empty p shells aren't projected on, so their neighbours' counts and shares take in part of that weight.", "The empty d shell of Sr is projected on for the shares, and not for the counts.", "The d shell of Sr is wide enough to take in part of the neighbours' states, so its weight at the Fermi level can be too high.", "These states are calculated without spin–orbit coupling, which would split Au 5d and Pt 5d."], "structure": {"cell": {"a": 5.587, "c": 4.489}, "sites": [["Sr", "1a", 0, 0, 0], ["Pt", "2c", "1/3", "2/3", 0], ["Au", "3g", 0.5, 0, 0.5]], "relaxed_in": "r²SCAN", "starting_structure": "a calculated one from the Alexandria database"}, "values": {"filled_shells": {"Pt 5d": {"electrons_per_atom": 9.3, "centre_eV": -2.21, "lower_mark_eV": -5.1, "upper_mark_eV": -0.8}, "Au 5d": {"electrons_per_atom": 9.7, "centre_eV": -4.39, "lower_mark_eV": -6.0, "upper_mark_eV": -2.0}}, "states_at_the_fermi_level_per_eV_per_atom": 0.37, "mean_states_per_eV_per_atom_in_ranges_from_the_fermi_level": {"−1.5 to 0 eV": 1.16, "−0.3 to 0 eV": 0.55, "0 to 0.3 eV": 0.28, "0 to 1.5 eV": 0.29}, "shares_at_the_fermi_level_percent": {"Pt 5d": 39, "Au 5d": 19, "Sr 4d": 8, "the rest": 34}, "states_at_the_fermi_level_per_eV_per_atom_of_its_element": {"Sr 4d": 0.17, "Pt 5d": 0.43, "Au 5d": 0.14}}, "ground_state": {"method": "r²SCAN", "program": "our DFT code", "energy_above_hull_meV_per_atom": 65, "magnetic_order": "none"}, "notes_on_the_results": {"notes": ["Within 1.5 eV of the Fermi level the density of states, per eV and atom and averaged over about 0.1 eV, is highest (2.40) at −1.35 eV. It stays above half of that from −1.68 to −1.07 eV, which reaches beyond those 1.5 eV. Within 1.5 eV of the Fermi level it is lowest (0.19) at +0.60 eV."]}, "run_times": {"this_property": ["Our DFT code, r²SCAN single point with density of states, 2 runs (6 atoms, 8×8×8 k-mesh, 2,940-point k-mesh for the density of states): 28 to 30 s each on 4 vCPUs (AMD EPYC).", "Of these, the runs added for the analysis of the shells (methods run: r²SCAN) used 1.9 vCPU-minutes.", "Of these, the runs added for the analysis of the Fermi level (methods run: r²SCAN) used 2.0 vCPU-minutes.", "A calculation may also rest on runs that weren't added for it."]}}